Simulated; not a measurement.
{"formula": "RbSmMo2O8", "space_group": "Pbcn", "property": "point defect", "of": {"defect": "Ba on Rb's site"}, "method": {"name": "HSE06 supercell at one k-point, with the atoms held where r²SCAN left them after a search in PBEsol, and corrected for its size", "program": "VASP 6.6.1, with our DFT code for the band gap and the permittivities, and pydefect 0.10.1 for the correction"}, "notes": ["Charges from +1 to −1 were calculated, in a supercell of 96 atoms whose images lie 9.6 Å apart. There, at one mean-value k-point, away from Γ, VASP relaxed ten defect structures with PBEsol, and then, with r²SCAN, the best at each charge that the defect held. A relaxation stops, often at its first step in the second functional, once it is predicted to gain under 4 meV more in the first or 8 meV in the second, and that gain is counted. One that runs out of steps may have up to 50 meV left. The size correction (after Kumagai and Oba) uses a static permittivity taken as 6.3 to 10.8 by axis. In our DFT code's perturbation theory with r²SCAN a polar vibration is too near zero in frequency to fix the permittivity, and that vibration is taken as real and very soft.", "Only the nearest neighbours are listed, so longer bonds may be left out.", "In such a compound of Mo, HSE06's gap may be too wide as well as too narrow, and the levels' depths err with it.", "The remaining notes are on the crystal's structure and ground state.", "Sm is calculated as trivalent, with its 4f electrons held in the core, so their moment and levels are left out. Its PAW file is pslibrary's, regenerated with an added f projector that was set by agreement with VASP.", "Sm's empty 4f level may really lie below the conduction band, and narrow the gap.", "The gap in r²SCAN is usually too narrow, unless a real 4f level lies inside it."], "caution": "Some of these results are doubtful; see the notes after them.", "values": {"host_band_gap_eV": 5.11, "stable_charges": [1, 0], "further_charges_may_be_stable": true, "transition_levels": [{"charges": "+1/0", "above_valence_band_eV": null, "below_conduction_band_eV": null}]}, "structure": {"cell": {"a": 5.142, "b": 19.161, "c": 8.147}, "sites": [["Rb", "4c", 0, 0.2282, 0.25], ["Sm", "4c", 0, 0.9945, 0.25], ["Mo", "8d", 0.0208, 0.4011, 0.5134], ["O", "8d", 0.1017, 0.3174, 0.9783], ["O", "8d", 0.2253, 0.4037, 0.3393], ["O", "8d", 0.2473, 0.4641, 0.0019], ["O", "8d", 0.2369, 0.41, 0.6834]], "relaxed_in": "r²SCAN", "starting_structure": "a measured one from the Crystallography Open Database"}, "ground_state": {"method": "r²SCAN", "program": "our DFT code", "energy_above_hull_meV_per_atom": 0, "magnetic_order_without_4f_moments": "none"}, "notes_on_the_results": {"notes": ["VASP then ran HSE06 on two of the defect's structures and on the perfect cell, with the atoms held. Those are the states that were stable in r²SCAN or might become so, and the hybrid hasn't tested any other charge. The valence-band top is the perfect cell's highest level, moved by r²SCAN's step from its k-point to the true top, and the gap of 5.1 eV is HSE06's by our DFT code. The 4f electrons of Sm are held in the core, so any band edge, level or trapping that they would bring is left out.", "As the Fermi level rises through the gap, the defect's charge goes from +1 to 0. (+1/0) isn't settled: at a charge of 0, the study in r²SCAN, with self-interaction taken out, traps its electron, and the hybrid binds it less than that study does, and by under 0.6 eV if at all, on a structure from that study. It isn't known whether the defect can turn negative.", "Counting from the valence-band top, the study from r²SCAN's energies, in the same gap, has (+1/0) at 3.94 eV. That study's energy at a charge of 0 isn't plain r²SCAN's, whose self-interaction tends to spread a carrier. The trapped electron's energy is taken from its orbital, as calculated in the same structure without that carrier.", "At a charge of +1, it has 6 O at 2.71 to 2.85 Å, where Rb had 6 O at 2.85 to 3.02 Å.", "With self-interaction taken out, the study in r²SCAN traps an electron 1.17 eV from the conduction-band bottom, at a charge of 0. Methods can differ by half an eV or more on such a carrier, even on one structure.", "These further numbers aren't settled. A state at a charge of 0 isn't counted, since a carrier is bound less than in r²SCAN with its self-interaction taken out. If it is counted, then by HSE06's own states, at +1 and 0, (+1/0) lies 0.51 eV below the conduction-band bottom.", "No starting structure put a second electron into the first one's distortion, so a state with two may lie lower than any here, which would deepen its level or add one.", "The remaining notes are on the crystal's structure and ground state.", "Learned potentials relaxed some other structures of this formula and put them higher, and DFT didn't calculate them, so one may still be lower."], "on_the_method": {"known_error": "Twenty donors' levels were 0.13 eV from measured ones on average, but the eight deeper than 0.1 eV were 0.3 off and the worst 1.2."}}, "run_times": {"this_property": ["Our DFT code, r²SCAN single point (48 atoms, 12 k-points): 25 s on 4 vCPUs (Intel Xeon).", "Our DFT code, HSE06 single point with band energies (48 atoms, 8 k-points, bands at 1 k-point): 2.6 min on 32 vCPUs (Intel Xeon).", "Our DFT code, r²SCAN single point with band energies (48 atoms, 24 k-points, bands at 4 k-points): 14 s on 16 vCPUs (AMD EPYC).", "Our DFT code, r²SCAN DFPT Γ-point phonons, permittivity and Born charges with their ground state (48 atoms, 12 k-points): 37 min on 16 vCPUs (Intel Xeon).", "pydefect, finite-size charge corrections, 19 runs: 2 to 5 s each on 4 vCPUs, summing to 56 s.", "Its runs, timed or not, include those on the perfect crystal, and the semilocal search for the defect's structures."]}}